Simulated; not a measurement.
{"formula": "LaMg11", "space_group": "I4_1/amd", "property": "plasma frequency and Fermi velocity", "method": {"name": "r²SCAN", "program": "The DFT code and BoltzTraP2 26.3.1", "known_error": "In our tests on 28 metals, its plasma frequencies missed the measured ones by 13% in the median and were mostly too high, most of all in the magnets Fe and FeSn, at 1.7 and 2.6 times the measured."}, "notes": ["BoltzTraP2 interpolated the bands from 1881 irreducible k-points. The sums over the Fermi surface are at 300 K, without spin–orbit coupling. The plasma frequency is Drude's, unscreened. All electrons are taken to have one mean free path λ, which isn't calculated. Correlations that make electrons heavier are left out."], "values": {"plasma_frequency_eV": 3.01, "rms_fermi_velocity_1e5_m_per_s": 4.96, "resistivity_times_mean_free_path_1e-16_ohm_m2": 28.8, "lowest_plasma_frequency_eV": 2.94, "highest_plasma_frequency_eV": 3.14, "resistivity_times_mean_free_path_along_best_axis_1e-16_ohm_m2": 27.0, "resistivity_times_mean_free_path_along_worst_axis_1e-16_ohm_m2": 29.8}, "structure": {"origin_choice": 2, "cell": {"a": 12.223, "c": 7.864}, "sites": [["La", "4a", 0, 0.75, 0.125], ["Mg", "4b", 0, 0.25, 0.375], ["Mg", "8d", 0, 0, 0.5], ["Mg", "32i", 0.1223, 0.0455, 0.1773]], "relaxed_in": "r²SCAN", "starting_structure": "a calculated one from the Alexandria database"}, "ground_state": {"method": "r²SCAN", "program": "dft", "energy_above_hull_meV_per_atom": 26, "magnetic_order": "none"}, "notes_on_the_results": {"notes": ["The plasma frequency is 2.94 eV in the ab plane and 3.14 along c, with a root mean square of 3.01. On their own k-mesh, these sums have 0.34 states per eV and atom at the Fermi level.", "The resistivity times λ is 29.8 × 10⁻¹⁶ Ω m² in the ab plane and 27.0 along c, with a harmonic mean of 28.8."]}, "run_times": {"this_property": ["r²SCAN single point with band energies, 12 runs (24 atoms, 96 k-points): from 11 s (bands at 46 k-points) to 3.3 min (bands at 941 k-points) on 16 vCPUs, summing to 12 min.", "BoltzTraP2, band interpolation and Boltzmann transport, 6 runs (24 atoms): from 2 s (11 bands, 26 irreducible k-points) to 29 s (12 bands, 1,881 irreducible k-points) on 4 vCPUs (AMD EPYC), summing to 49 s.", "Together these used 3.2 vCPU-hours."]}}